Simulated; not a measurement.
{"formula": "RbPtPaSe3", "space_group": "Cmcm", "property": "refractive index and optical absorption", "method": {"name": "r²SCAN+rVV10 by independent particles, moved to HSE06's gap, without excitons, local fields, phonons or spin–orbit coupling", "program": "dft", "known_error": "In our tests on 54 crystals with direct gaps over 1.2 eV, it missed the refractive index measured below the gap by 3% on average, while Abbe numbers were about a quarter too high, and absorption near the edge was often only half the measured."}, "notes": ["The onsets share the error of HSE06's gap. In our three tests on gaps that end in an empty f level, HSE06 without spin–orbit coupling lay 0 to 1.1 eV above the measured optical gap.", "Coordinates of k are in the reciprocal axes of the conventional cell.", "The remaining notes are on the crystal's structure and ground state.", "Few compounds of Pa have been made, so a missing competing phase is likelier than usual.", "The ground state's two gaps alone don't show whether spin–orbit coupling has inverted the bands.", "With spin–orbit coupling a gap in r²SCAN+rVV10 is usually too narrow, unless the bands are inverted, so it needn't be nearer the real one than the gap without."], "caution": "Some of these results are doubtful; see the notes after them.", "values": {"refractive_index_at_long_wavelengths": 2.92, "electronic_permittivity": 8.55, "refractive_index_at_589_nm": 3.97, "refractive_index_at_589_nm_by_polarisation": {"along a": 3.33, "along b": 2.91, "along c": 5.26}, "birefringence_at_long_wavelengths": 0.658, "birefringence_at_589_nm": 2.352, "abbe_number": null, "onset_of_direct_absorption_at_1_per_μm_eV": 1.53, "onset_above_band_gap_eV": 0.25, "onset_of_direct_absorption_at_10_per_μm_eV": 2.1, "direct_absorption_at_589_nm_per_μm": 10, "efficiency_of_an_ideal_solar_cell_0.5_μm_thick_by_direct_absorption_percent": 25.9}, "structure": {"cell": {"a": 4.059, "b": 15.236, "c": 10.317}, "sites": [["Rb", "4c", 0, 0.2501, 0.25], ["Pt", "4c", 0, 0.5288, 0.25], ["Pa", "4a", 0, 0, 0], ["Se", "4c", 0, 0.9285, 0.25], ["Se", "8f", 0, 0.3735, 0.5519]], "relaxed_in": "r²SCAN+rVV10", "starting_structure": "a calculated one from the Alexandria database"}, "ground_state": {"method": "r²SCAN+rVV10", "program": "dft", "energy_above_hull_meV_per_atom": 10, "magnetic_order": "none"}, "notes_on_the_results": {"notes": ["Every transition is moved up by 0.66 eV, which makes the least direct gap 1.28 eV, as in HSE06. That is also its band gap, to within 0.02 eV.", "The transition across r²SCAN+rVV10's least direct gap, at the zone-boundary point k = (0, 1, 0), is forbidden or nearly so: its Kane energy 2|p|²/m is under 0.01 eV. The first transition at that point whose mean Kane energy is 1 eV or more lies 1.73 eV higher.", "Some polarisation reaches 1 per μm at 1.51 eV, and at 1.64 eV all of them do, a spread of 0.13 eV. By axis, it is first reached at 1.51 eV along a, 1.64 eV along b and 1.59 eV along c.", "Up to 8 eV, the mean ε₂, smoothed by 0.1 eV, has peaks of 9.1 at 2.3 eV, 7.0 at 3.9 eV and 7.4 at 4.4 eV.", "Light of 589 nm lies above the direct gap, so the index there is the real part of a complex one, which we haven't tested and which can change fast with the wavelength. The mean index doesn't rise from 656 nm to 486, where it is 3.24 and 2.76, so it has no Abbe number.", "Sunlight (AM1.5G) offers 36.6 mA/cm² above the band gap of 1.27 eV, of which a film 500 nm thick on a mirror, with no reflection at its front, absorbs 28.9. With only the radiative loss of a perfect absorber with that gap, a film's efficiency would be 25.9%. That is as uncertain as the absorption near the edge.", "The shift exceeds the gap that it corrects, so the strength of the absorption near the edge is uncertain. If p, d or f levels of Pt and Pa form a band edge, spin–orbit coupling mixes them, which can brighten a weak or forbidden transition, though not one that parity forbids, and can shrink the spread between polarisations. r²SCAN+rVV10 misplaces the f levels of Pa, so the transitions from or to them are unreliable.", "Spin–orbit coupling, which is left out, narrows the least direct gap by 0.10 eV, and may move the onsets by as much.", "The remaining notes are on the crystal's structure and ground state.", "In r²SCAN+rVV10, a gap as narrow as this crystal's is often half the real one, or less."]}, "run_times": {"this_property": ["HSE06 single point with band energies (12 atoms, 81 k-points, bands at 5 k-points): 6.8 min on 16 vCPUs (Intel Xeon).", "r²SCAN+rVV10 single point with independent-particle optics (12 atoms, 120 k-points, 60-point k-mesh for the optics, 180 bands, k·p interpolation between the k-points): 3.8 min on 4 vCPUs (Intel Xeon).", "r²SCAN+rVV10 single point with independent-particle optics (12 atoms, 120 k-points, 1 k-point for the optics, 53 empty bands): 1.8 min on 4 vCPUs (Intel Xeon).", "Together these used 2.2 vCPU-hours."]}}